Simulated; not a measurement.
{"formula": "Ca3PdAg2", "space_group": "Cmmm", "property": "orbital make-up of the electronic states", "method": {"name": "r²SCAN, with Löwdin's projections of the states", "program": "our DFT code", "known_error": "In our tests on 61 crystals, our DFT code and VASP agreed within 0.05 eV on a centre and 1 point on a share nine times in ten, but another choice of orbitals often changes a share by 10 to 60% of itself, and typically moves a centre by 0.1 eV, or by 0.3 for an early metal's d and 0.7 for a metal's p."}, "notes": ["Our DFT code projects the states on free atoms' orbitals, made orthogonal by Löwdin's method, and our own script averages over energy, so counts and shares are approximate.", "A shell's centre is the mean energy of the middle 80% of its filled states, over all its element's atoms, and its marks are the means around their 10% and 90% points. Its count includes its share of the bonds, so a formally empty shell has one too.", "Energies are from the Fermi level, and states are counted down to −12 eV. A shell may have gaps between its marks, so its centre is a mean and needn't be a level. Weight in a distant band can pull a mark far out, and the centre too.", "Densities of states are of both spins, and are converged to about 5%, except beside narrow peaks and in dips. Those at the Fermi level are averaged over about 0.1 eV, so beside a steep edge they take in its tail.", "The empty d shell of Ca is projected on for the shares, and not for the counts.", "The d shell of Ca is wide enough to take in part of the neighbours' states, so its weight at the Fermi level can be too high."], "caution": "Some of these results are doubtful; see the notes after them.", "structure": {"cell": {"a": 5.109, "b": 15.321, "c": 7.304}, "sites": [["Ca", "4k", 0, 0, 0.2431], ["Ca", "8n", 0, 0.3298, 0.2385], ["Pd", "4i", 0, 0.1636, 0], ["Ag", "2b", 0.5, 0, 0], ["Ag", "2c", 0.5, 0, 0.5], ["Ag", "4j", 0, 0.1658, 0.5]], "relaxed_in": "r²SCAN", "starting_structure": "a calculated one from the Alexandria database"}, "values": {"filled_shells": {"Pd 4d": {"electrons_per_atom": 9.7, "centre_eV": -2.84, "lower_mark_eV": -3.2, "upper_mark_eV": -2.3}, "Ag 4d": {"electrons_per_atom": 9.9, "centre_eV": -5.14, "lower_mark_eV": -5.4, "upper_mark_eV": -4.8}}, "states_at_the_fermi_level_per_eV_per_atom": 0.56, "mean_states_per_eV_per_atom_in_ranges_from_the_fermi_level": {"−1.5 to 0 eV": 0.32, "−0.3 to 0 eV": 0.42, "0 to 0.3 eV": 0.69, "0 to 1.5 eV": 0.6}, "shares_at_the_fermi_level_percent": {"Ca 3d": 55, "Pd 4d": 2, "Ag 4d": 1, "the rest": 42}, "states_at_the_fermi_level_per_eV_per_atom_of_its_element": {"Ca 3d": 0.61, "Pd 4d": 0.078, "Ag 4d": 0.024}}, "ground_state": {"method": "r²SCAN", "program": "our DFT code", "energy_above_hull_meV_per_atom": 28, "magnetic_order": "none"}, "notes_on_the_results": {"notes": ["Within 1.5 eV of the Fermi level the density of states, per eV and atom and averaged over about 0.1 eV, is highest (0.72) at +0.25 eV. Within 1.5 eV of the Fermi level it is lowest (0.25) at −0.85 eV.", "The rest of the states lies in shells that aren't named, such as most elements' outer s, or in no orbital, as between the atoms. At the Fermi level it is so large that the named shells are a poor description. Most metals' empty p shells aren't projected on, so their neighbours' counts and shares take in part of that weight."]}, "run_times": {"this_property": ["Our DFT code, r²SCAN single point with density of states, 2 runs (12 atoms, 320 k-points, 1,764-point k-mesh for the density of states): 83 to 93 s each on 16 vCPUs (Intel Xeon).", "Of these, the runs added for the analysis of the shells (methods run: r²SCAN) used 25 vCPU-minutes.", "Of these, the runs added for the analysis of the Fermi level (methods run: r²SCAN) used 22 vCPU-minutes.", "A calculation may also rest on runs that weren't added for it."]}}